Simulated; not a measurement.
{"formula": "Sc4CoRu2Ga", "space_group": "R-3m", "property": "Bader charges", "method": {"name": "r²SCAN, with Bader's analysis of the density", "program": "our DFT code", "known_error": "In our tests on over 100 crystals, our DFT code's and VASP's mean charges of an element differed by 0.01 e in the median, and by about 0.3 e at most, in perchlorates, where our DFT code's match a calculation with all the electrons."}, "notes": ["A Bader charge is not an oxidation state: in a salt it's usually smaller, and in an alloy it also counts how the atoms share the space.", "Our own script averages the atoms' charges, and gives any maximum of the density on a bond between two like atoms of a non-metal or metalloid to those atoms.", "Electrons between the atoms, as in an electride, count as an atom's unless the density has a maximum there.", "The remaining notes are on the crystal's structure and ground state.", "r²SCAN puts the magnetic metals Cr, Fe and Co too low in energy beside many of their compounds, so one that has been made can seem unstable, most of all where that element is among its competing phases.", "A non-collinear magnetic order, of which none was calculated, may be lower.", "r²SCAN can give a metal moments that are too large, or that the real one lacks, and can choose the wrong order."], "caution": "The crystal's structure or ground state is in some doubt; see the notes after the results.", "structure": {"cell": {"a": 4.553, "c": 22.313}, "sites": [["Sc", "6c", 0, 0, 0.1205], ["Sc", "6c", 0, 0, 0.3715], ["Co", "3a", 0, 0, 0], ["Ru", "6c", 0, 0, 0.2486], ["Ga", "3b", 0, 0, 0.5]], "relaxed_in": "r²SCAN", "starting_structure": "a calculated one from the Alexandria database"}, "values": {"mean_charges_e": {"Sc": 1.48, "Co": -1.1, "Ru": -1.87, "Ga": -1.07}, "mean_basin_volumes_Å3": {"Sc": 10.6, "Co": 18.9, "Ru": 25.5, "Ga": 21.3}}, "ground_state": {"method": "r²SCAN", "program": "our DFT code", "energy_above_hull_meV_per_atom": 30, "magnetic_order": "antiferromagnetic"}, "notes_on_the_results": {"notes": ["The remaining notes are on the crystal's structure and ground state.", "In its magnetic order, a distortion strains the crystal by up to 0.5%, which is averaged out in the structure that is given."]}, "run_times": {"this_property": ["Our DFT code, r²SCAN single point with Bader charges, 2 runs (16 atoms, 432 k-points, spin-polarised): 94 s to 1.9 min each on 16 vCPUs (AMD EPYC)."]}}